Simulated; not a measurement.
{"formula": "NiAsO2", "space_group": "R-3m", "property": "relaxed structure and formation energy", "method": {"name": "r²SCAN+U (U = 2.4 eV on Ni)", "program": "dft", "known_error": "On oxides and halides with a U in our tests, it missed measured formation enthalpies by 0.03 eV per atom and volumes by 1% on average. Its competing phases and elements may have used any of our builds. Put on one zero, their energies agreed within 0.13 meV per atom in nine of ten, but about one magnetic run in fifty ended in another state."}, "notes": ["A learned potential took the relaxation's first steps, and DFT finished it. No distortion of lower symmetry was looked for, except any that an order of spins or orbitals brings, so the crystal may be unstable against one.", "The hull is built from a list of measured and predicted phases of these elements, in the same method. Most of those were relaxed by a learned potential and then loosely by DFT, which in a few left the potential's cell as it was.", "The energies of the metals with a U, and of O₂, F₂ and Cl₂, each have a shift that is fitted to measured formation enthalpies.", "The states at the Fermi level are averaged over about 0.1 eV.", "The formation energy is relative to Ni's fitted energy, black As (not its usual form) and O₂'s fitted energy.", "Our list of phases has no other structure of this formula, so none was compared.", "r²SCAN+U can choose the wrong magnetic order, or give one to a crystal that really has none."], "caution": "Some of these results are doubtful; see the notes after them.", "structure": {"cell": {"a": 2.986, "c": 17.77}, "sites": [["Ni", "3a", 0, 0, 0], ["As", "3b", 0, 0, 0.5], ["O", "6c", 0, 0, 0.3942]], "relaxed_in": "r²SCAN+U (U = 2.4 eV on Ni)", "before_relaxation": {"source": "a calculated one from the Alexandria database", "space_group": "R-3m", "cell": {"a": 2.985, "c": 17.873}, "sites": [["Ni", "3a", 0, 0, 0], ["As", "3b", 0, 0, 0.5], ["O", "6c", 0, 0, 0.3943]]}}, "values": {"formation_energy_eV_per_atom": -0.896, "energy_above_hull_meV_per_atom": 308, "band_gap_eV": 0.0, "states_at_fermi_level_per_eV_per_atom": 0.21, "unenhanced_sommerfeld_coefficient_mJ_per_K2_per_mol_of_atoms": 0.5, "density_g_per_cm3": 6.01, "volume_Å3_per_atom": 11.44, "magnetic_order": "ferromagnetic", "kind_of_order_is_decided_in_this_method": true, "net_moment_μB_per_formula_unit": 1.76, "dimensions_of_bonding": 3, "is_polar": false, "nearest_neighbours_Å": {"As–O": 1.88, "Ni–O": 2.04}, "neighbours": {"Ni": "6 O at 2.04 Å [NiO₆ octahedron, angles 86 to 94°]", "As": "2 O at 1.88 Å (180° apart)", "O": "1 As at 1.88 Å and 3 Ni at 2.04 Å"}, "shortest_distances_of_other_pairs_Å": {"Ni–Ni": 2.99}, "lowest_mixture_of_other_formulas": [{"formula": "NiAs2O4", "space_group": "P4_2/mbc", "share_of_atoms": 0.583, "formation_energy_eV_per_atom": -1.359, "structure_is_from": "the Materials Project"}, {"formula": "NiO", "space_group": "Fm-3m", "share_of_atoms": 0.333, "formation_energy_eV_per_atom": -1.234, "structure_is_from": "the Materials Project"}, {"formula": "As", "share_of_atoms": 0.083}], "energy_above_that_mixture_meV_per_atom": 308}, "notes_on_the_results": {"notes": ["Through its 6 O, Ni shares edges with 6 Ni. That count leaves out As.", "Occupations of the d shells' natural orbitals, out of 1 for each spin, with U = 2.4 eV on Ni: Ni, majority 1.00 × 2, 0.99, 0.98 × 2 and minority 1.00 × 2, 0.99, 0.16 × 2.", "The electrons with a U may settle in several states, and this is the lowest that a search found in this cell.", "The crystal comes out as a metal with its U, which suits insulators: a U favours moments, and an order of charges or orbitals that would open a gap can be missed."]}, "run_times": {"relaxation_and_ground_state": ["The learned potential PET-OMat, first guess at the structure, which DFT may not use (4 atoms): 10 s on 4 vCPUs (AMD EPYC).", "r²SCAN+U single point, 13 runs: from 5 s (4 atoms, 722 k-points, light settings) to 18 s (16 atoms, 196 k-points, spin-polarised, light settings) on 4 vCPUs (AMD EPYC), summing to 2.1 min.", "r²SCAN+U single point, 6 runs (spin-polarised): from 11 s (16 atoms, 200 k-points, light settings) to 73 s (16 atoms, 1,568 k-points) on 16 vCPUs (AMD EPYC), summing to 2.8 min.", "r²SCAN+U search for the lowest filling of the orbitals, 2 runs (4 atoms, 50 k-points, spin-polarised, light settings): 4 s each on 4 vCPUs (AMD EPYC).", "r²SCAN+U relaxation, 2 runs (4 atoms, 1,024 k-points): 15 s (8 steps) and 17 s (spin-polarised, 6 steps) on 4 vCPUs (AMD EPYC).", "r²SCAN+U relaxation, 5 runs (spin-polarised): from 10 s (8 atoms, 512 k-points, 6 steps) to 1.8 min (16 atoms, 1,568 k-points, 4 steps) on 16 vCPUs (AMD EPYC), summing to 2.8 min.", "r²SCAN+U single point with band energies (4 atoms, 6,272 k-points, bands at 522 k-points, spin-polarised): 15 s on 16 vCPUs (AMD EPYC).", "Together these used 1.8 vCPU-hours."]}}